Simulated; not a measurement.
{"formula": "Y2Ag3In", "space_group": "Fmmm", "property": "plasma frequency and Fermi velocity", "method": {"name": "r²SCAN", "program": "The DFT code and BoltzTraP2 26.3.1", "known_error": "In our tests on 28 metals, its plasma frequencies missed the measured ones by 13% in the median and were mostly too high, most of all in the magnets Fe and FeSn, at 1.7 and 2.6 times the measured."}, "notes": ["BoltzTraP2 interpolated the bands from 2526 irreducible k-points. The sums over the Fermi surface are at 300 K, without spin–orbit coupling. The plasma frequency is Drude's, unscreened. All electrons are taken to have one mean free path λ, which isn't calculated. Correlations that make electrons heavier are left out."], "structure": {"cell": {"a": 6.821, "b": 9.564, "c": 16.644}, "sites": [["Y", "8f", 0.25, 0.25, 0.25], ["Y", "8g", 0.244, 0, 0], ["Ag", "8i", 0, 0, 0.1668], ["Ag", "16m", 0, 0.2492, 0.0828], ["In", "8i", 0, 0, 0.3343]], "relaxed_in": "r²SCAN", "starting_structure": "a calculated one from the Alexandria database"}, "values": {"plasma_frequency_eV": 3.9, "rms_fermi_velocity_1e5_m_per_s": 4.55, "resistivity_times_mean_free_path_1e-16_ohm_m2": 16.5, "lowest_plasma_frequency_eV": 3.55, "highest_plasma_frequency_eV": 4.45, "resistivity_times_mean_free_path_along_best_axis_1e-16_ohm_m2": 12.9, "resistivity_times_mean_free_path_along_worst_axis_1e-16_ohm_m2": 20.4}, "ground_state": {"method": "r²SCAN", "program": "dft", "energy_above_hull_meV_per_atom": 58, "magnetic_order": "none"}, "notes_on_the_results": {"notes": ["The plasma frequency is 4.45 eV along a, 3.63 along b and 3.55 along c, with a root mean square of 3.90. On their own k-mesh, these sums have 0.64 states per eV and atom at the Fermi level.", "The resistivity times λ is 12.9 × 10⁻¹⁶ Ω m² along a, 18.0 along b and 20.4 along c, with a harmonic mean of 16.5."]}, "run_times": {"this_property": ["r²SCAN single point with band energies, 11 runs (12 atoms, 189 k-points): from 7 s (bands at 60 k-points) to 59 s (bands at 366 k-points) on 16 vCPUs, summing to 5.9 min.", "BoltzTraP2, band interpolation and Boltzmann transport, 5 runs (12 atoms, 9 bands): from 5 s (60 irreducible k-points) to 48 s (2,526 irreducible k-points) on 4 vCPUs (AMD EPYC), summing to 80 s.", "Together these used 1.7 vCPU-hours."]}}